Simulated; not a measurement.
{"formula": "Li2MnRh3O8", "space_group": "R-3m", "property": "relaxed structure and formation energy", "method": {"name": "r²SCAN+U (U = 1.7 eV on Mn)", "program": "dft", "known_error": "On oxides and halides with a U in our tests, it missed measured formation enthalpies by 0.03 eV per atom and volumes by 1% on average. Its competing phases and elements may have used any of our builds. Put on one zero, their energies agreed within 0.13 meV per atom in nine of ten, but about one magnetic run in fifty ended in another state."}, "notes": ["A learned potential took the relaxation's first steps, and DFT finished it. No distortion of lower symmetry was looked for, except any that an order of spins or orbitals brings, so the crystal may be unstable against one.", "The hull is built from a list of measured and predicted phases of these elements, in the same method. Most of those were relaxed by a learned potential and then loosely by DFT, which in a few left the potential's cell as it was.", "The energies of the metals with a U, and of O₂, F₂ and Cl₂, each have a shift that is fitted to measured formation enthalpies.", "The states at the Fermi level are averaged over about 0.1 eV.", "A label such as O1 counts that element's sites, in the structure's order.", "The formation energy is relative to bcc Li, Mn's fitted energy, fcc Rh and O₂'s fitted energy.", "Our list of phases has no other structure of this formula, so none was compared.", "r²SCAN+U can choose the wrong magnetic order, or give one to a crystal that really has none."], "caution": "Some of these results are doubtful; see the notes after them.", "values": {"formation_energy_eV_per_atom": -1.523, "energy_above_hull_meV_per_atom": 5, "band_gap_eV": 0.0, "states_at_fermi_level_per_eV_per_atom": 0.42, "unenhanced_sommerfeld_coefficient_mJ_per_K2_per_mol_of_atoms": 1.0, "density_g_per_cm3": 5.66, "volume_Å3_per_atom": 10.6, "magnetic_order": "ferromagnetic", "kind_of_order_is_decided_in_this_method": true, "net_moment_μB_per_formula_unit": 2.01, "dimensions_of_bonding": 3, "is_polar": false, "nearest_neighbours_Å": {"Mn–O": 1.93, "Li–O": 1.95, "Rh–O": 2.01}, "neighbours": {"Li": "4 O (1 at 1.95 and 3 at 2.02 Å) [LiO₄ tetrahedron]", "Mn": "6 O at 1.93 Å [MnO₆ octahedron, angles 87 to 93°]", "Rh": "6 O (2 at 2.01 and 4 at 2.03 Å) [RhO₆ octahedron, angles 81 to 99°]", "O1": "1 Li at 1.95 Å and 3 Rh at 2.01 Å", "O2": "1 Mn at 1.93 Å, 1 Li at 2.02 Å and 2 Rh at 2.03 Å"}, "shortest_distances_of_other_pairs_Å": {"Mn–Rh": 2.94, "Rh–Rh": 3.01, "Li–Rh": 3.43, "Li–Mn": 3.52, "Li–Li": 3.55}, "lowest_mixture_of_other_formulas": [{"formula": "LiRh2O4", "space_group": "P2_1/c", "share_of_atoms": 0.5, "formation_energy_eV_per_atom": -1.321, "structure_is_by_analogy": true}, {"formula": "LiMnRhO4", "space_group": "Imma", "share_of_atoms": 0.5, "formation_energy_eV_per_atom": -1.736, "structure_is_from": "the Materials Project"}], "energy_above_that_mixture_meV_per_atom": 5}, "structure": {"cell": {"a": 6.015, "c": 14.209}, "sites": [["Li", "6c", 0, 0, 0.3751], ["Mn", "3a", 0, 0, 0], ["Rh", "9d", 0.5, 0, 0.5], ["O", "6c", 0, 0, 0.2379], ["O", "18h", 0.1471, 0.8529, 0.0824]], "relaxed_in": "r²SCAN+U (U = 1.7 eV on Mn)", "before_relaxation": {"source": "a calculated one, made by putting other elements into a structure from the Materials Project or the Crystallography Open Database and relaxing it with the learned potential PET-OMat", "space_group": "R-3m", "cell": {"a": 6.096, "c": 14.359}, "sites": [["Li", "6c", 0, 0, 0.3763], ["Mn", "3a", 0, 0, 0], ["Rh", "9d", 0.5, 0, 0.5], ["O", "6c", 0, 0, 0.237], ["O", "18h", 0.1473, 0.8527, 0.0842]]}}, "notes_on_the_results": {"notes": ["Through its 4 O, Li shares corners with 3 Mn and 9 Rh. Through its 6 O, Mn shares edges with 6 Rh, and corners with 6 Li. Through its 6 O, Rh shares edges with 2 Mn and 4 Rh, and corners with 6 Li.", "The relaxed crystal is itself among the listed phases, one built by analogy with a form of Li₂Co₃MnO₈.", "Occupations of the d shells' natural orbitals, out of 1 for each spin, with U = 1.7 eV on Mn: Mn, majority 0.99 × 3, 0.53 × 2 and minority 0.31 × 2, 0.11 × 3.", "The electrons with a U may settle in several states, and this is the lowest that a search found in this cell.", "Its Fermi level lies about 0.3 eV below a gap of about 0.8 eV, with 1 hole between them for every 14 atoms.", "The crystal comes out as a metal with its U, which suits insulators: a U favours moments, and an order of charges or orbitals that would open a gap can be missed."]}, "run_times": {"relaxation_and_ground_state": ["The learned potential PET-OMat, first guess at the structure, which DFT may not use (14 atoms): 10 s on 4 vCPUs (AMD EPYC).", "r²SCAN+U single point, 21 runs (spin-polarised): from 9 s (14 atoms, 50 k-points, light settings) to 41 s (28 atoms, 64 k-points, light settings) on 4 vCPUs (Intel Xeon), summing to 6.1 min.", "r²SCAN+U single point, 8 runs (spin-polarised): from 10 s (28 atoms, 64 k-points, light settings) to 56 s (28 atoms, 338 k-points) on 16 vCPUs, summing to 2.9 min.", "r²SCAN+U search for the lowest filling of the orbitals, 2 runs (14 atoms, 16 k-points, spin-polarised, light settings): 8 to 11 s each on 4 vCPUs (Intel Xeon).", "r²SCAN+U relaxation (14 atoms, 7×7×7 k-mesh, spin-polarised, 6 steps): 24 s on 16 vCPUs (Intel Xeon).", "r²SCAN+U single point (14 atoms, 5×5×5 k-mesh, light settings): 22 s on 4 vCPUs (Intel Xeon).", "r²SCAN+U single point with band energies, 3 runs (14 atoms, 676 k-points, spin-polarised): from 17 s (bands at 28 k-points) to 29 s (bands at 162 k-points) on 16 vCPUs (Intel Xeon), summing to 69 s.", "Together these used 99 vCPU-minutes."]}}